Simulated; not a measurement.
{"material": "amorphous Mg₀.₇Si₀.₃O₁.₃ on 4H-SiC", "family": "amorphous insulators on GaN and silicon carbide", "design": {"channel": "4H-SiC", "host": "Mg", "guest": "Si", "share": 0.3, "nitrogen": 0}, "what": "one periodic stack of amorphous Mg₀.₇Si₀.₃O₁.₃ and 4H-SiC(0001), with two interfaces", "formula": "Mg35C120H24O77Si135", "method": "Quenched from the melt with the learned potential PET-MAD, and partly relaxed in r²SCAN with the channel's inner planes held. The barriers use this stack's line-up, HSE06 edges for the channel, and dielectric-dependent PBE0 edges for the vibrating glass. The channel is two mirrored halves, whose backs are capped with hydrogen and face each other across a gap.", "check_against_measurements": {"summary": "Barriers for holes were compared with 18 photoemission values from three groups, mostly of simple oxides on GaN. A change of insulator within one group's values was 0.63 eV off, against 1.03 eV for predicting no change, but among the metal oxides alone it was hardly better than predicting no change. Barriers for electrons failed the same check (1.6 eV off, no better than no change), and oxynitrides, the interface's own dipole and the other properties are unchecked.", "properties": {"barrier for holes": {"bar": "missed, with an error in a change of 0.63 eV, where 0.5 was allowed and predicting no change gives 1.03", "least_change_taken_as_resolved": "0.65 eV"}}, "failed": {"barrier for electrons": "an error in a change of 1.63 eV, against a bar of 0.50 and 1.60 for predicting no change"}}, "known_limit": "Against 12 measured cases on GaN and SiC, ten of this method's conduction edges were within about 0.8 eV, as often high as low. MgO's was about 3 eV too low, and that of an oxide of Al and Ti 1.5 eV too high. So a change in the barrier for electrons between insulators was no better than predicting none.", "caveats": ["By our own rule, a cell is partly crystallised if its cations' strongest Bragg peak is over half a perfect crystal's. Glassy ones have 0.15 to 0.4 of it, and some lie between.", "The hybrid's gaps of these glasses can miss those of real films by about 2 eV either way. Silica's is 9.9 eV against a measured 8.9 (Afanas'ev and Stesmans, 2000), and MgO's barriers on GaN are 2.3 eV for holes and 0.1 for electrons, against a measured 1.2 and 2.8 (Supardan and colleagues, 2019)."], "why_null": "On GaN, this method put the conduction edge about 3 eV too low for MgO, and 1.5 eV too high for an oxide of Al and Ti, so it gives no barrier for electrons for insulators like those.", "quench_ps": 13.8, "partly_crystallised": false, "strongest_bragg_peak_of_the_cations": 0.162, "barriers_ev": {"electrons": null, "holes": 2.878}, "r2scan_gap_at_one_k_point_ev": 1.51, "largest_force_left_ev_angstrom": 0.091, "structure_from_learned_potential": {"lattice_angstrom": [[9.228, 5.328, 0.0], [-9.228, 5.328, 0.0], [0.0, 0.0, 45.382]], "sites_fractional": [["Si", 0.0059, 0.5073, 0.6055], ["Si", 0.1663, 0.837, 0.6048], ["Si", 0.9993, 0.0047, 0.6036], ["Si", 0.1668, 0.3407, 0.6045], ["Si", 0.3335, 0.6727, 0.6034], ["Si", 0.3299, 0.1694, 0.6047], ["Si", 0.4996, 0.5031, 0.6052], ["Si", 0.6671, 0.8389, 0.6029], ["Si", 0.4963, 0.9991, 0.6039], ["Si", 0.6669, 0.3337, 0.6045], ["Si", 0.8339, 0.6707, 0.5952], ["Si", 0.8296, 0.1713, 0.6046], ["C", 0.1665, 0.6712, 0.5899], ["C", 0.3305, 0.0036, 0.5903], ["C", 0.166, 0.1719, 0.5905], ["C", 0.3351, 0.5038, 0.5904], ["C", 0.5005, 0.8357, 0.589], ["C", 0.5004, 0.3363, 0.5915], ["C", 0.6654, 0.6686, 0.5897], ["C", 0.8337, 0.0058, 0.59], ["C", 0.6646, 0.1693, 0.5898], ["C", 0.8346, 0.5022, 0.5909], ["C", 0.0005, 0.838, 0.5894], ["C", 0.9988, 0.3377, 0.5908], ["Si", 0.167, 0.6674, 0.5486], ["Si", 0.3329, 0.0006, 0.5488], ["Si", 0.1667, 0.168, 0.5487], ["Si", 0.3334, 0.5002, 0.5487], ["Si", 0.4999, 0.834, 0.5481], ["Si", 0.4994, 0.333, 0.549], ["Si", 0.6654, 0.6667, 0.5474], ["Si", 0.8333, 0.0018, 0.5485], ["Si", 0.666, 0.1667, 0.5485], ["Si", 0.8337, 0.4993, 0.5479], ["Si", 0.0011, 0.8348, 0.5474], ["Si", 0.0001, 0.3341, 0.5489], ["C", 0.1667, 0.5, 0.5346], ["C", 0.3333, 0.8333, 0.5346], ["C", 0.1667, 1.0, 0.5346], ["C", 0.3333, 0.3333, 0.5346], ["C", 0.5, 0.6667, 0.5346], ["C", 0.5, 0.1667, 0.5346], ["C", 0.6667, 0.5, 0.5346], ["C", 0.8333, 0.8333, 0.5346], ["C", 0.6667, 1.0, 0.5346], ["C", 0.8333, 0.3333, 0.5346], ["C", 0.0, 0.6667, 0.5346], ["C", 0.0, 0.1667, 0.5346], ["Si", 0.1667, 0.5, 0.4929], ["Si", 0.3333, 0.8333, 0.4929], ["Si", 0.1667, 1.0, 0.4929], ["Si", 0.3333, 0.3333, 0.4929], ["Si", 0.5, 0.6667, 0.4929], ["Si", 0.5, 0.1667, 0.4929], ["Si", 0.6667, 0.5, 0.4929], ["Si", 0.8333, 0.8333, 0.4929], ["Si", 0.6667, 1.0, 0.4929], ["Si", 0.8333, 0.3333, 0.4929], ["Si", 0.0, 0.6667, 0.4929], ["Si", 0.0, 0.1667, 0.4929], ["C", 0.1667, 0.6667, 0.479], ["C", 0.3333, 0.0, 0.479], ["C", 0.1667, 0.1667, 0.479], ["C", 0.3333, 0.5, 0.479], ["C", 0.5, 0.8333, 0.479], ["C", 0.5, 0.3333, 0.479], ["C", 0.6667, 0.6667, 0.479], ["C", 0.8333, 0.0, 0.479], ["C", 0.6667, 0.1667, 0.479], ["C", 0.8333, 0.5, 0.479], ["C", 0.0, 0.8333, 0.479], ["C", 0.0, 0.3333, 0.479], ["Si", 0.1667, 0.6667, 0.4374], ["Si", 0.3333, 0.0, 0.4374], ["Si", 0.1667, 0.1667, 0.4374], ["Si", 0.3333, 0.5, 0.4374], ["Si", 0.5, 0.8333, 0.4374], ["Si", 0.5, 0.3333, 0.4374], ["Si", 0.6667, 0.6667, 0.4374], ["Si", 0.8333, 0.0, 0.4374], ["Si", 0.6667, 0.1667, 0.4374], ["Si", 0.8333, 0.5, 0.4374], ["Si", 0.0, 0.8333, 0.4374], ["Si", 0.0, 0.3333, 0.4374], ["C", 1.0, 0.5, 0.4237], ["C", 0.1667, 0.8333, 0.4237], ["C", 0.0, 0.0, 0.4237], ["C", 0.1667, 0.3333, 0.4237], ["C", 0.3333, 0.6667, 0.4237], ["C", 0.3333, 0.1667, 0.4237], ["C", 0.5, 0.5, 0.4237], ["C", 0.6667, 0.8333, 0.4237], ["C", 0.5, 1.0, 0.4237], ["C", 0.6667, 0.3333, 0.4237], ["C", 0.8333, 0.6667, 0.4237], ["C", 0.8333, 0.1667, 0.4237], ["Si", 1.0, 0.5, 0.3819], ["Si", 0.1667, 0.8333, 0.3819], ["Si", 0.0, 0.0, 0.3819], ["Si", 0.1667, 0.3333, 0.3819], ["Si", 0.3333, 0.6667, 0.3819], ["Si", 0.3333, 0.1667, 0.3819], ["Si", 0.5, 0.5, 0.3819], ["Si", 0.6667, 0.8333, 0.3819], ["Si", 0.5, 1.0, 0.3819], ["Si", 0.6667, 0.3333, 0.3819], ["Si", 0.8333, 0.6667, 0.3819], ["Si", 0.8333, 0.1667, 0.3819], ["C", 0.1667, 0.6667, 0.368], ["C", 0.3333, 0.0, 0.368], ["C", 0.1667, 0.1667, 0.368], ["C", 0.3333, 0.5, 0.368], ["C", 0.5, 0.8333, 0.368], ["C", 0.5, 0.3333, 0.368], ["C", 0.6667, 0.6667, 0.368], ["C", 0.8333, 0.0, 0.368], ["C", 0.6667, 0.1667, 0.368], ["C", 0.8333, 0.5, 0.368], ["C", 0.0, 0.8333, 0.368], ["C", 0.0, 0.3333, 0.368], ["H", 0.1667, 0.6667, 0.3445], ["H", 0.3333, 0.0, 0.3445], ["H", 0.1667, 0.1667, 0.3445], ["H", 0.3333, 0.5, 0.3445], ["H", 0.5, 0.8333, 0.3445], ["H", 0.5, 0.3333, 0.3445], ["H", 0.6667, 0.6667, 0.3445], ["H", 0.8333, 0.0, 0.3445], ["H", 0.6667, 0.1667, 0.3445], ["H", 0.8333, 0.5, 0.3445], ["H", 0.0, 0.8333, 0.3445], ["H", 0.0, 0.3333, 0.3445], ["Si", 0.0037, 0.4995, 0.998], ["Si", 0.1703, 0.8317, 1.0], ["Si", 0.0051, 0.9993, 0.9999], ["Si", 0.171, 0.3354, 0.9983], ["Si", 0.3442, 0.6645, 0.9992], ["Si", 0.3331, 0.1654, 0.0005], ["Si", 0.5048, 0.4963, 0.9996], ["Si", 0.6695, 0.8322, 0.0014], ["Si", 0.5038, 0.0042, 0.0006], ["Si", 0.6669, 0.3249, 0.0001], ["Si", 0.8368, 0.665, 0.999], ["Si", 0.8371, 0.1649, 0.0012], ["C", 0.1738, 0.665, 0.0124], ["C", 0.3349, 0.9994, 0.0141], ["C", 0.1681, 0.1682, 0.0138], ["C", 0.339, 0.4989, 0.0136], ["C", 0.5032, 0.8348, 0.0134], ["C", 0.5027, 0.3304, 0.0139], ["C", 0.67, 0.6648, 0.0136], ["C", 0.8366, 0.9976, 0.014], ["C", 0.6703, 0.1643, 0.0149], ["C", 0.8346, 0.4969, 0.0125], ["C", 0.0026, 0.8303, 0.0138], ["C", 0.004, 0.3341, 0.013], ["Si", 0.1681, 0.6662, 0.0549], ["Si", 0.3333, 0.9999, 0.0556], ["Si", 0.1668, 0.1673, 0.0553], ["Si", 0.334, 0.4997, 0.0553], ["Si", 0.5, 0.8335, 0.0555], ["Si", 0.5004, 0.333, 0.0555], ["Si", 0.6674, 0.6661, 0.0554], ["Si", 0.834, 0.9996, 0.0557], ["Si", 0.6671, 0.1665, 0.056], ["Si", 0.8336, 0.4995, 0.0549], ["Si", 0.0003, 0.8326, 0.0553], ["Si", 0.0011, 0.3339, 0.055], ["C", 0.1667, 0.5, 0.0692], ["C", 0.3333, 0.8333, 0.0692], ["C", 0.1667, 1.0, 0.0692], ["C", 0.3333, 0.3333, 0.0692], ["C", 0.5, 0.6667, 0.0692], ["C", 0.5, 0.1667, 0.0692], ["C", 0.6667, 0.5, 0.0692], ["C", 0.8333, 0.8333, 0.0692], ["C", 0.6667, 1.0, 0.0692], ["C", 0.8333, 0.3333, 0.0692], ["C", 0.0, 0.6667, 0.0692], ["C", 0.0, 0.1667, 0.0692], ["Si", 0.1667, 0.5, 0.111], ["Si", 0.3333, 0.8333, 0.111], ["Si", 0.1667, 1.0, 0.111], ["Si", 0.3333, 0.3333, 0.111], ["Si", 0.5, 0.6667, 0.111], ["Si", 0.5, 0.1667, 0.111], ["Si", 0.6667, 0.5, 0.111], ["Si", 0.8333, 0.8333, 0.111], ["Si", 0.6667, 1.0, 0.111], ["Si", 0.8333, 0.3333, 0.111], ["Si", 0.0, 0.6667, 0.111], ["Si", 0.0, 0.1667, 0.111], ["C", 0.1667, 0.6667, 0.1249], ["C", 0.3333, 0.0, 0.1249], ["C", 0.1667, 0.1667, 0.1249], ["C", 0.3333, 0.5, 0.1249], ["C", 0.5, 0.8333, 0.1249], ["C", 0.5, 0.3333, 0.1249], ["C", 0.6667, 0.6667, 0.1249], ["C", 0.8333, 0.0, 0.1249], ["C", 0.6667, 0.1667, 0.1249], ["C", 0.8333, 0.5, 0.1249], ["C", 0.0, 0.8333, 0.1249], ["C", 0.0, 0.3333, 0.1249], ["Si", 0.1667, 0.6667, 0.1665], ["Si", 0.3333, 0.0, 0.1665], ["Si", 0.1667, 0.1667, 0.1665], ["Si", 0.3333, 0.5, 0.1665], ["Si", 0.5, 0.8333, 0.1665], ["Si", 0.5, 0.3333, 0.1665], ["Si", 0.6667, 0.6667, 0.1665], ["Si", 0.8333, 0.0, 0.1665], ["Si", 0.6667, 0.1667, 0.1665], ["Si", 0.8333, 0.5, 0.1665], ["Si", 0.0, 0.8333, 0.1665], ["Si", 0.0, 0.3333, 0.1665], ["C", 1.0, 0.5, 0.1802], ["C", 0.1667, 0.8333, 0.1802], ["C", 0.0, 0.0, 0.1802], ["C", 0.1667, 0.3333, 0.1802], ["C", 0.3333, 0.6667, 0.1802], ["C", 0.3333, 0.1667, 0.1802], ["C", 0.5, 0.5, 0.1802], ["C", 0.6667, 0.8333, 0.1802], ["C", 0.5, 1.0, 0.1802], ["C", 0.6667, 0.3333, 0.1802], ["C", 0.8333, 0.6667, 0.1802], ["C", 0.8333, 0.1667, 0.1802], ["Si", 1.0, 0.5, 0.2219], ["Si", 0.1667, 0.8333, 0.2219], ["Si", 0.0, 0.0, 0.2219], ["Si", 0.1667, 0.3333, 0.2219], ["Si", 0.3333, 0.6667, 0.2219], ["Si", 0.3333, 0.1667, 0.2219], ["Si", 0.5, 0.5, 0.2219], ["Si", 0.6667, 0.8333, 0.2219], ["Si", 0.5, 1.0, 0.2219], ["Si", 0.6667, 0.3333, 0.2219], ["Si", 0.8333, 0.6667, 0.2219], ["Si", 0.8333, 0.1667, 0.2219], ["C", 0.1667, 0.6667, 0.2358], ["C", 0.3333, 0.0, 0.2358], ["C", 0.1667, 0.1667, 0.2358], ["C", 0.3333, 0.5, 0.2358], ["C", 0.5, 0.8333, 0.2358], ["C", 0.5, 0.3333, 0.2358], ["C", 0.6667, 0.6667, 0.2358], ["C", 0.8333, 0.0, 0.2358], ["C", 0.6667, 0.1667, 0.2358], ["C", 0.8333, 0.5, 0.2358], ["C", 0.0, 0.8333, 0.2358], ["C", 0.0, 0.3333, 0.2358], ["H", 0.1667, 0.6667, 0.2594], ["H", 0.3333, 0.0, 0.2594], ["H", 0.1667, 0.1667, 0.2594], ["H", 0.3333, 0.5, 0.2594], ["H", 0.5, 0.8333, 0.2594], ["H", 0.5, 0.3333, 0.2594], ["H", 0.6667, 0.6667, 0.2594], ["H", 0.8333, 0.0, 0.2594], ["H", 0.6667, 0.1667, 0.2594], ["H", 0.8333, 0.5, 0.2594], ["H", 0.0, 0.8333, 0.2594], ["H", 0.0, 0.3333, 0.2594], ["O", 0.6843, 0.2527, 0.8461], ["O", 0.3296, 0.5628, 0.7541], ["O", 0.6813, 0.3382, 0.6409], ["O", 0.3323, 0.6784, 0.6388], ["Mg", 0.7309, 0.7877, 0.7095], ["O", 0.1694, 0.6842, 0.9134], ["O", 0.1975, 0.3081, 0.8528], ["O", 0.1404, 0.2117, 0.7368], ["Mg", 0.1285, 0.3102, 0.813], ["O", 0.4884, 0.9916, 0.6387], ["O", 0.8147, 0.551, 0.9015], ["O", 0.2768, 0.2494, 0.9023], ["O", 0.6633, 0.8225, 0.9647], ["Si", 0.5462, 0.1568, 0.9377], ["Mg", 0.8483, 0.8451, 0.9402], ["Si", 0.8339, 0.1482, 0.9307], ["Si", 0.0794, 0.0916, 0.7623], ["Mg", 0.3309, 0.3905, 0.7345], ["Mg", 0.2499, 0.6567, 0.7288], ["Mg", 0.9523, 0.9676, 0.8814], ["Mg", 0.239, 0.9274, 0.7254], ["O", 0.2173, 0.7375, 0.8542], ["Mg", 0.5685, 0.148, 0.6635], ["Si", 0.1691, 0.3815, 0.6757], ["Mg", 0.9613, 0.1328, 0.7151], ["O", 0.4025, 0.8025, 0.7926], ["O", 0.729, 0.6264, 0.6899], ["O", 0.8649, 0.0781, 0.8656], ["Si", 0.8953, 0.7216, 0.8302], ["O", 0.4022, 0.0796, 0.8536], ["Si", 0.4998, 0.9027, 0.7081], ["Si", 0.3553, 0.6244, 0.7882], ["O", 0.4856, 0.613, 0.8042], ["Mg", 0.1832, 0.6954, 0.6645], ["O", 0.7373, 0.9602, 0.808], ["Mg", 0.0272, 0.2746, 0.8781], ["O", 0.1282, 0.7327, 0.7512], ["O", 0.1861, 0.3533, 0.9624], ["O", 0.5052, 0.018, 0.9644], ["Mg", 0.3356, 0.8403, 0.9387], ["O", 0.5094, 0.4916, 0.9633], ["O", 0.8016, 0.4336, 0.6998], ["Mg", 0.1748, 0.9972, 0.9413], ["O", 0.9266, 0.2279, 0.798], ["O", 0.3261, 0.1645, 0.9646], ["Mg", 0.6708, 0.5964, 0.8839], ["O", 0.0822, 0.9421, 0.7529], ["O", 0.4631, 0.3273, 0.7456], ["O", 0.8218, 0.9967, 0.9188], ["O", 0.5137, 0.5189, 0.6412], ["O", 0.4085, 0.0459, 0.7551], ["O", 0.9015, 0.0383, 0.7586], ["Si", 0.0004, 0.7634, 0.7612], ["Mg", 0.3309, 0.6986, 0.885], ["O", 0.6545, 0.3012, 0.964], ["Mg", 0.8303, 0.4273, 0.8699], ["O", 0.1765, 0.1661, 0.7909], ["O", 0.547, 0.2932, 0.918], ["O", 0.6772, 0.0855, 0.7657], ["Mg", 0.6202, 0.4507, 0.667], ["Mg", 0.6539, 0.9602, 0.8899], ["O", 0.5029, 0.0521, 0.8064], ["O", 0.1491, 0.8332, 0.6399], ["O", 0.0106, 0.5142, 0.6413], ["O", 0.0105, 0.5108, 0.9623], ["Mg", 0.8797, 0.3558, 0.6669], ["Si", 0.5344, 0.7245, 0.9404], ["O", 0.9158, 0.5874, 0.8395], ["Si", 0.5281, 0.1803, 0.8306], ["Mg", 0.3822, 0.1998, 0.7787], ["O", 0.994, 0.8578, 0.8511], ["Mg", 0.0018, 0.6644, 0.9375], ["O", 0.2785, 0.4946, 0.8974], ["Mg", 0.3992, 0.1662, 0.8904], ["Mg", 0.5544, 0.2299, 0.7259], ["O", 0.48, 0.4556, 0.8669], ["Mg", 0.0851, 0.7694, 0.8805], ["Mg", 0.3903, 0.8868, 0.8362], ["O", 0.5684, 0.8077, 0.6948], ["O", 0.6714, 0.8345, 0.6383], ["Si", 0.4955, 0.9691, 0.7723], ["O", 0.5017, 0.2979, 0.813], ["O", 0.973, 0.3802, 0.8533], ["O", 0.0174, 0.7143, 0.6907], ["O", 0.9374, 0.7481, 0.7944], ["O", 0.172, 0.8323, 0.9637], ["O", 0.2818, 0.3235, 0.6874], ["O", 0.2041, 0.522, 0.8054], ["Mg", 0.5373, 0.4865, 0.8248], ["O", 0.009, 0.9926, 0.9644], ["O", 0.8922, 0.9558, 0.6943], ["Mg", 0.0465, 0.8978, 0.67], ["O", 0.4851, 0.8625, 0.7431], ["O", 0.9946, 0.9961, 0.6389], ["O", 0.2316, 0.5401, 0.6904], ["O", 0.7226, 0.6715, 0.8382], ["O", 0.021, 0.8725, 0.9113], ["O", 0.8335, 0.1579, 0.9658], ["Mg", 0.3403, 0.329, 0.9431], ["Mg", 0.8316, 0.0036, 0.6575], ["O", 0.6763, 0.1328, 0.919], ["O", 0.3253, 0.8291, 0.6998], ["Si", 0.3139, 0.3831, 0.8793], ["O", 0.1708, 0.3561, 0.6404], ["O", 0.5903, 0.0767, 0.7019], ["O", 0.3222, 0.1781, 0.641], ["O", 0.8364, 0.6629, 0.9622], ["O", 0.4893, 0.2595, 0.6856], ["O", 0.3821, 0.03, 0.9208], ["Si", 0.8077, 0.0777, 0.783], ["Mg", 0.4964, 0.6889, 0.659], ["O", 0.2193, 0.0436, 0.6926], ["Mg", 0.678, 0.4798, 0.9392], ["Mg", 0.1339, 0.474, 0.9339], ["Mg", 0.8238, 0.1872, 0.8368], ["O", 0.4892, 0.8125, 0.9174], ["O", 0.0026, 0.2835, 0.6871], ["Si", 0.8594, 0.6059, 0.7048], ["Si", 0.3196, 0.1956, 0.6767], ["Mg", 0.6187, 0.7884, 0.8282], ["O", 0.8186, 0.1702, 0.6408], ["Mg", 0.0871, 0.5619, 0.8332], ["O", 0.8614, 0.6746, 0.7387], ["O", 0.6275, 0.6712, 0.9197], ["O", 0.3763, 0.6701, 0.9618], ["O", 0.9687, 0.2915, 0.917], ["O", 0.5191, 0.8343, 0.8585]]}, "structure_after_r2scan": {"lattice_angstrom": [[9.228, 5.328, 0.0], [-9.228, 5.328, 0.0], [0.0, 0.0, 45.382]], "sites_fractional": [["Si", 0.0051, 0.5064, 0.6051], ["Si", 0.1647, 0.8351, 0.6049], ["Si", 0.9982, 0.0035, 0.6034], ["Si", 0.1652, 0.3388, 0.6046], ["Si", 0.3333, 0.671, 0.6035], ["Si", 0.3288, 0.1684, 0.6049], ["Si", 0.499, 0.5008, 0.6053], ["Si", 0.6662, 0.8375, 0.6028], ["Si", 0.4959, 0.9982, 0.6042], ["Si", 0.6649, 0.3311, 0.6046], ["Si", 0.8327, 0.6693, 0.5957], ["Si", 0.8288, 0.1701, 0.6041], ["C", 0.1666, 0.6706, 0.5899], ["C", 0.3297, 0.0026, 0.5907], ["C", 0.1654, 0.1709, 0.5906], ["C", 0.3339, 0.502, 0.5906], ["C", 0.4996, 0.8348, 0.5891], ["C", 0.499, 0.3342, 0.5915], ["C", 0.6644, 0.6673, 0.5897], ["C", 0.8328, 0.0044, 0.5898], ["C", 0.6636, 0.1676, 0.5897], ["C", 0.833, 0.5007, 0.5909], ["C", 0.9996, 0.8366, 0.5894], ["C", 0.9984, 0.3367, 0.5906], ["Si", 0.1672, 0.6673, 0.5486], ["Si", 0.3328, 0.0004, 0.549], ["Si", 0.1665, 0.1679, 0.5488], ["Si", 0.3333, 0.4998, 0.5489], ["Si", 0.4999, 0.834, 0.5483], ["Si", 0.4991, 0.3326, 0.5491], ["Si", 0.6654, 0.6665, 0.5475], ["Si", 0.8331, 0.0015, 0.5484], ["Si", 0.6656, 0.1663, 0.5485], ["Si", 0.8334, 0.4992, 0.5479], ["Si", 0.0007, 0.8344, 0.5475], ["Si", 0.0001, 0.334, 0.5489], ["C", 0.1667, 0.5, 0.5346], ["C", 0.3333, 0.8333, 0.5346], ["C", 0.1667, 1.0, 0.5346], ["C", 0.3333, 0.3333, 0.5346], ["C", 0.5, 0.6667, 0.5346], ["C", 0.5, 0.1667, 0.5346], ["C", 0.6667, 0.5, 0.5346], ["C", 0.8333, 0.8333, 0.5346], ["C", 0.6667, 1.0, 0.5346], ["C", 0.8333, 0.3333, 0.5346], ["C", 0.0, 0.6667, 0.5346], ["C", 0.0, 0.1667, 0.5346], ["Si", 0.1667, 0.5, 0.4929], ["Si", 0.3333, 0.8333, 0.4929], ["Si", 0.1667, 1.0, 0.4929], ["Si", 0.3333, 0.3333, 0.4929], ["Si", 0.5, 0.6667, 0.4929], ["Si", 0.5, 0.1667, 0.4929], ["Si", 0.6667, 0.5, 0.4929], ["Si", 0.8333, 0.8333, 0.4929], ["Si", 0.6667, 1.0, 0.4929], ["Si", 0.8333, 0.3333, 0.4929], ["Si", 0.0, 0.6667, 0.4929], ["Si", 0.0, 0.1667, 0.4929], ["C", 0.1667, 0.6667, 0.479], ["C", 0.3333, 0.0, 0.479], ["C", 0.1667, 0.1667, 0.479], ["C", 0.3333, 0.5, 0.479], ["C", 0.5, 0.8333, 0.479], ["C", 0.5, 0.3333, 0.479], ["C", 0.6667, 0.6667, 0.479], ["C", 0.8333, 0.0, 0.479], ["C", 0.6667, 0.1667, 0.479], ["C", 0.8333, 0.5, 0.479], ["C", 0.0, 0.8333, 0.479], ["C", 0.0, 0.3333, 0.479], ["Si", 0.1667, 0.6667, 0.4374], ["Si", 0.3333, 0.0, 0.4374], ["Si", 0.1667, 0.1667, 0.4374], ["Si", 0.3333, 0.5, 0.4374], ["Si", 0.5, 0.8333, 0.4374], ["Si", 0.5, 0.3333, 0.4374], ["Si", 0.6667, 0.6667, 0.4374], ["Si", 0.8333, 0.0, 0.4374], ["Si", 0.6667, 0.1667, 0.4374], ["Si", 0.8333, 0.5, 0.4374], ["Si", 0.0, 0.8333, 0.4374], ["Si", 0.0, 0.3333, 0.4374], ["C", 1.0, 0.5, 0.4237], ["C", 0.1667, 0.8333, 0.4237], ["C", 0.0, 0.0, 0.4237], ["C", 0.1667, 0.3333, 0.4237], ["C", 0.3333, 0.6667, 0.4237], ["C", 0.3333, 0.1667, 0.4237], ["C", 0.5, 0.5, 0.4237], ["C", 0.6667, 0.8333, 0.4237], ["C", 0.5, 1.0, 0.4237], ["C", 0.6667, 0.3333, 0.4237], ["C", 0.8333, 0.6667, 0.4237], ["C", 0.8333, 0.1667, 0.4237], ["Si", 1.0, 0.5, 0.3819], ["Si", 0.1667, 0.8333, 0.3819], ["Si", 0.0, 0.0, 0.3819], ["Si", 0.1667, 0.3333, 0.3819], ["Si", 0.3333, 0.6667, 0.3819], ["Si", 0.3333, 0.1667, 0.3819], ["Si", 0.5, 0.5, 0.3819], ["Si", 0.6667, 0.8333, 0.3819], ["Si", 0.5, 1.0, 0.3819], ["Si", 0.6667, 0.3333, 0.3819], ["Si", 0.8333, 0.6667, 0.3819], ["Si", 0.8333, 0.1667, 0.3819], ["C", 0.1667, 0.6667, 0.368], ["C", 0.3333, 0.0, 0.368], ["C", 0.1667, 0.1667, 0.368], ["C", 0.3333, 0.5, 0.368], ["C", 0.5, 0.8333, 0.368], ["C", 0.5, 0.3333, 0.368], ["C", 0.6667, 0.6667, 0.368], ["C", 0.8333, 0.0, 0.368], ["C", 0.6667, 0.1667, 0.368], ["C", 0.8333, 0.5, 0.368], ["C", 0.0, 0.8333, 0.368], ["C", 0.0, 0.3333, 0.368], ["H", 0.1667, 0.6667, 0.3445], ["H", 0.3333, 0.0, 0.3445], ["H", 0.1667, 0.1667, 0.3445], ["H", 0.3333, 0.5, 0.3445], ["H", 0.5, 0.8333, 0.3445], ["H", 0.5, 0.3333, 0.3445], ["H", 0.6667, 0.6667, 0.3445], ["H", 0.8333, 0.0, 0.3445], ["H", 0.6667, 0.1667, 0.3445], ["H", 0.8333, 0.5, 0.3445], ["H", 0.0, 0.8333, 0.3445], ["H", 0.0, 0.3333, 0.3445], ["Si", 0.0, 0.4972, 0.999], ["Si", 0.1698, 0.832, 0.0008], ["Si", 0.0027, 0.997, 0.9997], ["Si", 0.1662, 0.3333, 0.9991], ["Si", 0.3383, 0.6641, 0.0004], ["Si", 0.3312, 0.1658, 0.9999], ["Si", 0.499, 0.5011, 0.9998], ["Si", 0.6667, 0.8303, 0.0013], ["Si", 0.5026, 0.0025, 0.0011], ["Si", 0.665, 0.3243, 0.9998], ["Si", 0.8341, 0.6613, 0.9994], ["Si", 0.8344, 0.163, 0.0013], ["C", 0.1695, 0.6641, 0.0133], ["C", 0.3345, 0.0007, 0.0141], ["C", 0.1659, 0.1664, 0.0137], ["C", 0.3339, 0.4978, 0.0143], ["C", 0.5015, 0.8339, 0.014], ["C", 0.5009, 0.3335, 0.0126], ["C", 0.6678, 0.6637, 0.0137], ["C", 0.8344, 0.9961, 0.0138], ["C", 0.6687, 0.1643, 0.0149], ["C", 0.8316, 0.4947, 0.013], ["C", 0.0003, 0.8286, 0.0138], ["C", 0.0002, 0.3319, 0.0136], ["Si", 0.1672, 0.6659, 0.0551], ["Si", 0.3332, 0.0002, 0.0555], ["Si", 0.1663, 0.1667, 0.0552], ["Si", 0.3332, 0.4993, 0.0555], ["Si", 0.5001, 0.8336, 0.0556], ["Si", 0.5001, 0.3338, 0.055], ["Si", 0.6669, 0.6657, 0.0554], ["Si", 0.8336, 0.9991, 0.0555], ["Si", 0.667, 0.1665, 0.0559], ["Si", 0.8329, 0.4988, 0.055], ["Si", 0.9998, 0.8323, 0.0553], ["Si", 0.0003, 0.3334, 0.0552], ["C", 0.1667, 0.5, 0.0692], ["C", 0.3333, 0.8333, 0.0692], ["C", 0.1667, 1.0, 0.0692], ["C", 0.3333, 0.3333, 0.0692], ["C", 0.5, 0.6667, 0.0692], ["C", 0.5, 0.1667, 0.0692], ["C", 0.6667, 0.5, 0.0692], ["C", 0.8333, 0.8333, 0.0692], ["C", 0.6667, 1.0, 0.0692], ["C", 0.8333, 0.3333, 0.0692], ["C", 0.0, 0.6667, 0.0692], ["C", 0.0, 0.1667, 0.0692], ["Si", 0.1667, 0.5, 0.111], ["Si", 0.3333, 0.8333, 0.111], ["Si", 0.1667, 1.0, 0.111], ["Si", 0.3333, 0.3333, 0.111], ["Si", 0.5, 0.6667, 0.111], ["Si", 0.5, 0.1667, 0.111], ["Si", 0.6667, 0.5, 0.111], ["Si", 0.8333, 0.8333, 0.111], ["Si", 0.6667, 1.0, 0.111], ["Si", 0.8333, 0.3333, 0.111], ["Si", 0.0, 0.6667, 0.111], ["Si", 0.0, 0.1667, 0.111], ["C", 0.1667, 0.6667, 0.1249], ["C", 0.3333, 0.0, 0.1249], ["C", 0.1667, 0.1667, 0.1249], ["C", 0.3333, 0.5, 0.1249], ["C", 0.5, 0.8333, 0.1249], ["C", 0.5, 0.3333, 0.1249], ["C", 0.6667, 0.6667, 0.1249], ["C", 0.8333, 0.0, 0.1249], ["C", 0.6667, 0.1667, 0.1249], ["C", 0.8333, 0.5, 0.1249], ["C", 0.0, 0.8333, 0.1249], ["C", 0.0, 0.3333, 0.1249], ["Si", 0.1667, 0.6667, 0.1665], ["Si", 0.3333, 0.0, 0.1665], ["Si", 0.1667, 0.1667, 0.1665], ["Si", 0.3333, 0.5, 0.1665], ["Si", 0.5, 0.8333, 0.1665], ["Si", 0.5, 0.3333, 0.1665], ["Si", 0.6667, 0.6667, 0.1665], ["Si", 0.8333, 0.0, 0.1665], ["Si", 0.6667, 0.1667, 0.1665], ["Si", 0.8333, 0.5, 0.1665], ["Si", 0.0, 0.8333, 0.1665], ["Si", 0.0, 0.3333, 0.1665], ["C", 1.0, 0.5, 0.1802], ["C", 0.1667, 0.8333, 0.1802], ["C", 0.0, 0.0, 0.1802], ["C", 0.1667, 0.3333, 0.1802], ["C", 0.3333, 0.6667, 0.1802], ["C", 0.3333, 0.1667, 0.1802], ["C", 0.5, 0.5, 0.1802], ["C", 0.6667, 0.8333, 0.1802], ["C", 0.5, 1.0, 0.1802], ["C", 0.6667, 0.3333, 0.1802], ["C", 0.8333, 0.6667, 0.1802], ["C", 0.8333, 0.1667, 0.1802], ["Si", 1.0, 0.5, 0.2219], ["Si", 0.1667, 0.8333, 0.2219], ["Si", 0.0, 0.0, 0.2219], ["Si", 0.1667, 0.3333, 0.2219], ["Si", 0.3333, 0.6667, 0.2219], ["Si", 0.3333, 0.1667, 0.2219], ["Si", 0.5, 0.5, 0.2219], ["Si", 0.6667, 0.8333, 0.2219], ["Si", 0.5, 1.0, 0.2219], ["Si", 0.6667, 0.3333, 0.2219], ["Si", 0.8333, 0.6667, 0.2219], ["Si", 0.8333, 0.1667, 0.2219], ["C", 0.1667, 0.6667, 0.2358], ["C", 0.3333, 0.0, 0.2358], ["C", 0.1667, 0.1667, 0.2358], ["C", 0.3333, 0.5, 0.2358], ["C", 0.5, 0.8333, 0.2358], ["C", 0.5, 0.3333, 0.2358], ["C", 0.6667, 0.6667, 0.2358], ["C", 0.8333, 0.0, 0.2358], ["C", 0.6667, 0.1667, 0.2358], ["C", 0.8333, 0.5, 0.2358], ["C", 0.0, 0.8333, 0.2358], ["C", 0.0, 0.3333, 0.2358], ["H", 0.1667, 0.6667, 0.2594], ["H", 0.3333, 0.0, 0.2594], ["H", 0.1667, 0.1667, 0.2594], ["H", 0.3333, 0.5, 0.2594], ["H", 0.5, 0.8333, 0.2594], ["H", 0.5, 0.3333, 0.2594], ["H", 0.6667, 0.6667, 0.2594], ["H", 0.8333, 0.0, 0.2594], ["H", 0.6667, 0.1667, 0.2594], ["H", 0.8333, 0.5, 0.2594], ["H", 0.0, 0.8333, 0.2594], ["H", 0.0, 0.3333, 0.2594], ["O", 0.6551, 0.2131, 0.8449], ["O", 0.3054, 0.5363, 0.7543], ["O", 0.6754, 0.3312, 0.641], ["O", 0.3337, 0.6748, 0.6389], ["Mg", 0.7216, 0.7888, 0.71], ["O", 0.1651, 0.6674, 0.9155], ["O", 0.1797, 0.286, 0.8541], ["O", 0.1078, 0.1903, 0.739], ["Mg", 0.0934, 0.2777, 0.8145], ["O", 0.4891, 0.991, 0.639], ["O", 0.8179, 0.5372, 0.8967], ["O", 0.2661, 0.2241, 0.9032], ["O", 0.6585, 0.809, 0.9649], ["Si", 0.5455, 0.1462, 0.9374], ["Mg", 0.8438, 0.8328, 0.9408], ["Si", 0.8277, 0.1337, 0.9311], ["Si", 0.0439, 0.0613, 0.7628], ["Mg", 0.3017, 0.363, 0.7362], ["Mg", 0.2361, 0.6415, 0.7294], ["Mg", 0.9463, 0.9402, 0.8815], ["Mg", 0.1976, 0.8927, 0.7224], ["O", 0.1885, 0.696, 0.8556], ["Mg", 0.5567, 0.1435, 0.6648], ["Si", 0.1579, 0.3746, 0.6757], ["Mg", 0.9404, 0.1274, 0.7152], ["O", 0.372, 0.7692, 0.7926], ["O", 0.7237, 0.6302, 0.6898], ["O", 0.8506, 0.0434, 0.8654], ["Si", 0.871, 0.688, 0.8296], ["O", 0.3748, 0.0476, 0.8546], ["Si", 0.4766, 0.8855, 0.708], ["Si", 0.3286, 0.5933, 0.7885], ["O", 0.4598, 0.5852, 0.8049], ["Mg", 0.1831, 0.6885, 0.6634], ["O", 0.7073, 0.9376, 0.8097], ["Mg", 0.0032, 0.2433, 0.8777], ["O", 0.107, 0.7097, 0.752], ["O", 0.1756, 0.3482, 0.9634], ["O", 0.5064, 0.0144, 0.9649], ["Mg", 0.3414, 0.8271, 0.9401], ["O", 0.4918, 0.5152, 0.9618], ["O", 0.8076, 0.445, 0.6956], ["Mg", 0.1771, 0.9953, 0.941], ["O", 0.8956, 0.1968, 0.7968], ["O", 0.3262, 0.1696, 0.964], ["Mg", 0.6606, 0.5759, 0.8826], ["O", 0.0554, 0.9183, 0.7521], ["O", 0.4233, 0.2916, 0.7484], ["O", 0.8201, 0.9847, 0.9196], ["O", 0.5136, 0.5141, 0.6413], ["O", 0.3702, 0.0107, 0.7553], ["O", 0.8643, 0.0008, 0.7586], ["Si", 0.9801, 0.7415, 0.7618], ["Mg", 0.3165, 0.6718, 0.8867], ["O", 0.6521, 0.2983, 0.9635], ["Mg", 0.8043, 0.3916, 0.8665], ["O", 0.136, 0.128, 0.7924], ["O", 0.5552, 0.2822, 0.9158], ["O", 0.6396, 0.0489, 0.7663], ["Mg", 0.6227, 0.4486, 0.6677], ["Mg", 0.6406, 0.9239, 0.8922], ["O", 0.4604, 0.0145, 0.8063], ["O", 0.1446, 0.8276, 0.6401], ["O", 0.0105, 0.5141, 0.6408], ["O", 0.0019, 0.5048, 0.9633], ["Mg", 0.8741, 0.3544, 0.6649], ["Si", 0.5279, 0.6852, 0.9431], ["O", 0.883, 0.5452, 0.8347], ["Si", 0.4964, 0.1448, 0.8305], ["Mg", 0.3401, 0.1588, 0.7806], ["O", 0.9683, 0.8133, 0.8529], ["Mg", 0.0175, 0.675, 0.9415], ["O", 0.2732, 0.4699, 0.9003], ["Mg", 0.3945, 0.149, 0.8908], ["Mg", 0.5003, 0.1873, 0.728], ["O", 0.4642, 0.4302, 0.8673], ["Mg", 0.0513, 0.7217, 0.8827], ["Mg", 0.3593, 0.8528, 0.8379], ["O", 0.554, 0.7983, 0.6951], ["O", 0.6705, 0.8324, 0.6383], ["Si", 0.4576, 0.9342, 0.7723], ["O", 0.4684, 0.2634, 0.8139], ["O", 0.9468, 0.3408, 0.8511], ["O", 0.0144, 0.7326, 0.6941], ["O", 0.9204, 0.7346, 0.7948], ["O", 0.1775, 0.834, 0.9646], ["O", 0.2672, 0.3145, 0.6885], ["O", 0.178, 0.4882, 0.8054], ["Mg", 0.513, 0.4567, 0.8244], ["O", 0.0073, 0.9862, 0.9643], ["O", 0.8801, 0.955, 0.6941], ["Mg", 0.0446, 0.8991, 0.6687], ["O", 0.4487, 0.8313, 0.7425], ["O", 0.9926, 0.996, 0.6388], ["O", 0.2168, 0.5322, 0.6902], ["O", 0.6998, 0.643, 0.8373], ["O", 0.0168, 0.8524, 0.913], ["O", 0.8306, 0.1534, 0.9659], ["Mg", 0.3235, 0.3274, 0.9425], ["Mg", 0.8293, 0.0035, 0.6567], ["O", 0.6693, 0.1131, 0.9193], ["O", 0.3054, 0.8136, 0.6985], ["Si", 0.2987, 0.3573, 0.8801], ["O", 0.1656, 0.3502, 0.6406], ["O", 0.564, 0.0608, 0.7034], ["O", 0.321, 0.1771, 0.6413], ["O", 0.8344, 0.6533, 0.9625], ["O", 0.4823, 0.2599, 0.687], ["O", 0.3811, 0.0188, 0.9218], ["Si", 0.7737, 0.0458, 0.7828], ["Mg", 0.4984, 0.6842, 0.6586], ["O", 0.2151, 0.041, 0.6925], ["Mg", 0.7, 0.4695, 0.9354], ["Mg", 0.1191, 0.462, 0.9348], ["Mg", 0.7917, 0.1404, 0.8365], ["O", 0.4818, 0.7733, 0.9187], ["O", 0.9912, 0.2779, 0.6869], ["Si", 0.8537, 0.6091, 0.7047], ["Si", 0.3136, 0.1942, 0.6769], ["Mg", 0.5931, 0.7601, 0.8289], ["O", 0.8192, 0.1693, 0.6402], ["Mg", 0.0602, 0.5286, 0.8322], ["O", 0.84, 0.6495, 0.7399], ["O", 0.6396, 0.6582, 0.9195], ["O", 0.3653, 0.6688, 0.9641], ["O", 0.9595, 0.2776, 0.9165], ["O", 0.498, 0.8102, 0.8597]]}, "definitions": "The barrier for holes is the channel's valence edge less the insulator's, and that for electrons is the insulator's conduction edge less the channel's. By our own rule, the glass's valence edge passes over one filled level for every 20 anions, which in oxides usually puts it 0.2 to 0.7 eV under the highest, and with nitrogen can put it further. Its conduction edge passes over up to as many empty levels that are spread over fewer than ten atoms.", "run_times": ["r²SCAN and HSE06 on the channel's crystal (8 atoms): 8 s on 16 vCPUs (Intel Xeon).", "melt, quench and vibrations of the glass with PET-MAD, 6 runs (124 atoms): 2,793 to 3,827 s each on 4 vCPUs (AMD EPYC).", "r²SCAN relaxation of the glass in the DFT code, 6 runs (124 atoms): 147 to 289 s each on 16 vCPUs (AMD EPYC, Intel Xeon).", "levels of the glass in the DFT code, once with HSE06 and twice with dielectric-dependent PBE0, 6 runs (124 atoms): 283 to 440 s each on 16 vCPUs (AMD EPYC, Intel Xeon).", "melt and quench of the insulator on the channel with PET-MAD, 10 runs (295 atoms): 744 to 2,264 s each on 16 vCPUs (AMD EPYC, Intel Xeon).", "r²SCAN relaxation of the stack in the DFT code, 10 runs (391 atoms): 143 to 557 s each on 16 vCPUs (AMD EPYC, Intel Xeon)."]}